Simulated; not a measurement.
{"formula": "K3TiBr6", "space_group": "P2_1/c", "property": "relaxed structure and formation energy", "method": {"name": "r²SCAN+U+rVV10 (U = 1.4 eV on Ti)", "program": "dft", "known_error": "On oxides and halides with a U in our tests, it missed measured formation enthalpies by 0.03 eV per atom and volumes by 2% on average. Its competing phases and elements may have used any of our builds. Put on one zero, their energies agreed within 0.13 meV per atom in nine of ten, but about one magnetic run in fifty ended in another state."}, "notes": ["A learned potential took the relaxation's first steps, and DFT finished it. No distortion of lower symmetry was looked for, except any that an order of spins or orbitals brings, so the crystal may be unstable against one.", "The hull is built from a list of measured and predicted phases of these elements, in the same method. Most of those were relaxed by a learned potential and then loosely by DFT, which in a few left the potential's cell as it was.", "The energies of the metals with a U, and of O₂, F₂ and Cl₂, each have a shift that is fitted to measured formation enthalpies.", "A label such as K1 counts that element's sites, in the structure's order.", "The formation energy is relative to bcc K, Ti's fitted energy and solid Br₂.", "Our list of phases has no other structure of this formula, so none was compared.", "In our tests on five chlorides and bromides, the gap in r²SCAN with a U was up to 1.5 eV too narrow.", "r²SCAN+U+rVV10 can choose the wrong magnetic order, or give one to a crystal that really has none.", "A U can give moments to a compound with one d electron that really has none, as it does the metal SrVO₃, and VO₂, whose ions really pair."], "caution": "Some of these results are doubtful; see the notes after them.", "values": {"formation_energy_eV_per_atom": -1.769, "energy_above_hull_meV_per_atom": 0, "band_gap_eV": 1.78, "gap_is_direct": false, "least_direct_gap_eV": 1.83, "density_g_per_cm3": 3.31, "volume_Å3_per_atom": 32.32, "magnetic_order": "ferromagnetic", "kind_of_order_is_decided_in_this_method": false, "net_moment_μB_per_formula_unit": 1.0, "dimensions_of_bonding": 3, "is_polar": false, "nearest_neighbours_Å": {"Ti–Br": 2.58, "K–Br": 3.15}, "neighbours": {"K1": "6 Br (2 at 3.15, 2 at 3.18 and 2 at 3.19 Å) [KBr₆ octahedron, angles 86 to 94°]", "K2": "8 Br at 3.25 to 3.87 Å [1 more Br at 4.42 Å]", "Ti": "6 Br (2 at 2.58, 2 at 2.60 and 2 at 2.63 Å) [TiBr₆ octahedron]", "Br1": "1 Ti at 2.58 Å and 3 K (1 at 3.15, 1 at 3.25 and 1 at 3.27 Å)", "Br2": "1 Ti at 2.60 Å and 4 K (3 at 3.19 to 3.42 and 1 at 3.87 Å)", "Br3": "1 Ti at 2.63 Å and 4 K at 3.18 to 3.74 Å"}, "lowest_mixture_of_other_formulas": [{"formula": "K3Ti2Br9", "space_group": "P2_1", "share_of_atoms": 0.7, "formation_energy_eV_per_atom": -1.679, "structure_is_by_analogy": true}, {"formula": "KBr", "space_group": "Fm-3m", "share_of_atoms": 0.3, "formation_energy_eV_per_atom": -1.979, "structure_is_from": "the Materials Project"}], "energy_above_that_mixture_meV_per_atom": 0}, "structure": {"cell": {"a": 7.353, "b": 8.111, "c": 13.082, "beta": 124.06}, "sites": [["K", "2a", 0, 0, 0], ["K", "4e", 0.2957, 0.0929, 0.7566], ["Ti", "2d", 0.5, 0, 0.5], ["Br", "4e", 0.1569, 0.0349, 0.2778], ["Br", "4e", 0.2599, 0.662, 0.0547], ["Br", "4e", 0.4081, 0.2189, 0.0622]], "relaxed_in": "r²SCAN+U+rVV10 (U = 1.4 eV on Ti)", "before_relaxation": {"source": "a calculated one from the Alexandria database", "space_group": "P2_1/c", "cell": {"a": 7.697, "b": 8.141, "c": 13.445, "beta": 124.21}, "sites": [["K", "2a", 0, 0, 0], ["K", "4e", 0.2821, 0.0801, 0.7535], ["Ti", "2d", 0.5, 0, 0.5], ["Br", "4e", 0.167, 0.0346, 0.2815], ["Br", "4e", 0.2803, 0.6703, 0.0564], ["Br", "4e", 0.4021, 0.2284, 0.0625]]}}, "notes_on_the_results": {"notes": ["The magnetic order is undecided, since the lowest states are too close to rank with confidence. The spins lie 7.4 Å or more apart and hardly couple, so they would be paramagnetic at all but the lowest temperatures.", "The gap depends on the order: in r²SCAN+U+rVV10 and on the same k-points, another state, with opposed spins and no net moment, has a gap that is 0.06 eV wider.", "Occupations of the d shells' natural orbitals, out of 1 for each spin, with U = 1.4 eV on Ti: Ti, majority 0.99, 0.29, 0.25, 0.10 × 2 and minority 0.24, 0.22, 0.08 × 2, 0.06.", "The electrons with a U may settle in several states, and this is the lowest that a search found in this cell.", "The band gap is indirect, from the zone-boundary point k = (0.5, 0.5, 0) to Γ. Both edges of the gap belong to the majority spin. The least direct gap within one spin lies at the zone-boundary point k = (0.5, 0.5, 0). Here k is in the reciprocal axes of the conventional cell."]}, "run_times": {"relaxation_and_ground_state": ["The learned potential PET-MAD, first guess at the structure, which DFT may not use (20 atoms): 13 s on 4 vCPUs (AMD EPYC).", "r²SCAN+U+rVV10 single point, 14 runs (spin-polarised): from 13 s (20 atoms, 18 k-points, light settings) to 2.3 min (40 atoms, 36 k-points) on 16 vCPUs (Intel Xeon), summing to 9.3 min.", "r²SCAN+U+rVV10 single point, 3 runs (20 atoms, light settings): from 25 s to 42 s (both of those: 8 k-points, spin-polarised) on 4 vCPUs (Intel Xeon), summing to 94 s.", "r²SCAN+U+rVV10 search for the lowest filling of the orbitals, 2 runs (20 atoms, 4 k-points, spin-polarised, light settings): 59 s to 5.9 min each on 4 vCPUs (Intel Xeon).", "r²SCAN+U+rVV10 relaxation (20 atoms, 18 k-points, spin-polarised, 5 steps): 32 s on 16 vCPUs (Intel Xeon).", "r²SCAN+U+rVV10 single point with band energies, 2 runs (20 atoms, 72 k-points, spin-polarised): 37 s (bands at 18 k-points) and 78 s (bands at 70 k-points) on 16 vCPUs (Intel Xeon).", "Together these used 3.7 vCPU-hours."]}}